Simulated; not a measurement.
{"formula": "Cr2(NH3)6(NH2)3I3", "space_group": "P6_3/mmc", "property": "magnetic ground state among collinear orders", "method": {"name": "r²SCAN+rVV10", "program": "dft", "known_error": "On insulators without a U in our tests, it told rightly whether a magnet has a net moment or is an antiferromagnet in 124 of 135, missed measured ordered moments by 0.4 μB on average, and gave an order to 9 of 22 that really have none. Its competing phases and elements may have used any of our builds. Put on one zero, their energies agreed within 0.13 meV per atom in nine of ten, but about one magnetic run in fifty ended in another state."}, "notes": ["The moments are spins alone, and a site's is that within a sphere whose radius is about 0.4 of its atom's shortest bond.", "The values with spin–orbit coupling rest on a further run, with no atom moved and the spins started along c. All the others leave it out.", "Without a U, the gap in r²SCAN+rVV10 of a compound with moments on an open d shell can be several times too narrow."], "caution": "Some of these results are doubtful; see the notes after them.", "structure": {"cell": {"a": 7.588, "c": 17.328}, "sites": [["Cr", "4f", "1/3", "2/3", 0.1743], ["N", "6h", 0.4501, 0.9002, 0.25], ["N", "12k", 0.2042, 0.4084, 0.1015], ["H", "12j", 0.0083, 0.3959, 0.25], ["H", "12k", 0.2227, 0.4454, 0.0442], ["H", "24l", 0.0521, 0.3214, 0.1119], ["I", "2b", 0, 0, 0.25], ["I", "4f", "1/3", "2/3", 0.5932]], "relaxed_in": "r²SCAN+rVV10", "starting_structure": "a calculated one from the Materials Project"}, "values": {"magnetic_order": "antiferromagnetic", "kind_of_order_is_decided_in_this_method": true, "net_moment_μB_per_formula_unit": 0.0, "site_moments_μB": {"Cr": [2.41, -2.41]}, "with_spin_orbit": {"sizes_of_spin_moments_μB": {"Cr": 2.41}}, "without_it_on_the_same_k_points": {"sizes_of_spin_moments_μB": {"Cr": 2.41}}, "list_of_orders": [{"order": "the ground state's order (spins opposed in all of the Cr–Cr pairs at 2.73 Å and all at 7.39 Å)", "energy_meV_per_magnetic_atom": -36}, {"order": "spins opposed in all of the Cr–Cr pairs at 2.73 Å and 2/3 at 7.39 Å", "energy_meV_per_magnetic_atom": -36}, {"order": "spins opposed in all of the Cr–Cr pairs at 2.73 Å and 1/3 at 7.39 Å", "energy_meV_per_magnetic_atom": -36}, {"order": "spins opposed in all of the Cr–Cr pairs at 2.73 Å and none at 7.39 Å", "energy_meV_per_magnetic_atom": -36}, {"order": "parallel spins", "energy_meV_per_magnetic_atom": 0}]}, "ground_state": {"method": "r²SCAN+rVV10", "program": "dft", "energy_above_hull_meV_per_atom": 0}, "notes_on_the_results": {"notes": ["By their coarse meshes of k-points, the list's energies can be several meV off.", "Some of its opposed spins lie within one molecule or ion, so they may only be paired there, with no long-range order.", "Spins are opposed in all of the Cr–Cr pairs at 2.62 Å. The spins form alternating (001) layers, 2.6 to 6.0 Å apart.", "This is the lowest state found from ten collinear starts. The list's distances and energies, per Cr, are from rougher runs with fewer k-points, on the structure relaxed from parallel spins. With the two compared states relaxed and with the full k-points, this state lies 60 meV per Cr below parallel spins. The list leaves out further states, from −18.1 up."]}}